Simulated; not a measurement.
{"formula": "GaV2O6", "space_group": "P4_2nm", "property": "altermagnetism and spin splitting", "method": {"name": "r²SCAN+U (U = 1 eV on V)", "program": "dft", "known_error": "Its classing of a given order agreed with a second analysis for all 137 antiferromagnets in our tests, so it is as sure as the calculated order and structure."}, "notes": ["These values belong to the calculated collinear order, which may well not be the real one, and another order would have others.", "The remaining notes are on the crystal's structure and ground state.", "r²SCAN+U can choose the wrong magnetic order, or give one to a crystal that really has none.", "A U can give moments to a compound with one d electron that really has none, as it does the metal SrVO₃, and VO₂, whose ions really pair.", "With a U, an order of the d orbitals can distort a crystal far more than it really does."], "caution": "The crystal's structure or ground state is in some doubt; see the notes after the results.", "structure": {"cell": {"a": 4.475, "c": 8.791}, "sites": [["Ga", "2a", 0, 0, 0], ["V", "2a", 0, 0, 0.3309], ["V", "2a", 0, 0, 0.6581], ["O", "4c", 0.1935, 0.1935, 0.5122], ["O", "4c", 0.2034, 0.2034, 0.8328], ["O", "4c", 0.2041, 0.2041, 0.1724]], "relaxed_in": "r²SCAN+U (U = 1 eV on V)", "starting_structure": "a calculated one from the Alexandria database"}, "values": {"is_altermagnet": false, "largest_spin_moment_within_a_sphere_μB": 0.79, "best_other_order_less_best_altermagnet_meV_per_magnetic_atom": -0.7}, "ground_state": {"method": "r²SCAN+U", "program": "dft", "energy_above_hull_meV_per_atom": 60, "magnetic_order": "antiferromagnetic", "kind_of_order_is_decided_in_this_method": false}, "notes_on_the_results": {"notes": ["In the calculated order, spins are opposed in all of the V1–V1 pairs at 4.48 Å and in half at 5.42 Å. An element's sites are numbered as they come in the structure. The real crystal's pattern can be another.", "It isn't an altermagnet, since a translation takes one spin's atoms to the other's, which makes the two spins' bands the same at every k-point. Of the orders that were searched, the best altermagnet lies 0.7 meV per magnetic atom higher.", "The remaining notes are on the crystal's structure and ground state.", "The crystal's relaxation began in space group P4_2/mnm with 18 atoms in the primitive cell, and didn't keep that symmetry.", "The magnetic order is undecided, since the lowest states are too close to rank with confidence.", "The gap depends on the order: in r²SCAN+U and on the same k-points, another state, with a net moment of 1.0 μB per formula unit, has a gap that is 0.38 eV narrower."]}}